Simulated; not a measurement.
{"formula": "ZrPd8Cu2", "space_group": "C2/m", "property": "optical response and colour of a metal", "method": {"name": "r²SCAN", "program": "dft", "known_error": "In our tests on 21 metals, its reflectance near 633 nm missed the measured one by 4 percentage points in the median, but by 19 to 28 in copper, TiN and AuAl₂, and in an earlier test by 38 in VN."}, "notes": ["The spectrum is that of independent particles, without local fields or spin–orbit coupling. The free electrons' damping isn't calculated, but taken as 0.1 eV. The transitions between bands are smeared by 0.1 eV, and their lifetimes, which would smooth peaks and dips, are left out.", "A reflectance is a flat surface's at normal incidence, and the colour is that of its mirror reflection in daylight. They and ε are means over polarisations. The film is free-standing and has that mean ε, and the sunlight is AM1.5G. The sphere is far smaller than the wavelength, and a value for a range is a mean over photon energy.", "The lowest plasmon is taken as the first energy at which ε₁ rises through zero with an ε₂ under 2, or under 5 if that zero is sharp. The strongest peak of energy loss can lie far higher. Over 8 eV ε₁ often grazes zero, so the plasmon can be many eV wide, and another zero could have counted. Its energy hasn't been tested against measurement."], "structure": {"cell": {"a": 13.844, "b": 3.992, "c": 6.156, "beta": 106.56}, "sites": [["Zr", "2a", 0, 0, 0], ["Pd", "4i", 0.0979, 0, 0.4613], ["Pd", "4i", 0.1829, 0, 0.9193], ["Pd", "4i", 0.3582, 0, 0.8027], ["Pd", "4i", 0.453, 0, 0.2721], ["Cu", "4i", 0.273, 0, 0.361]], "relaxed_in": "r²SCAN", "starting_structure": "a calculated one from the Alexandria database"}, "values": {"unscreened_plasma_energy_of_free_electrons_eV": 3.42, "least_unscreened_plasma_energy_over_polarisations_eV": 3.22, "polarisation_of_plasmon_and_onset": "in the direction in which the crystal conducts best", "lowest_plasmon_eV": 8.55, "interband_onset_eV": null, "reflectance_percent": {"450 nm": 56, "550 nm": 61, "633 nm": 65, "650 nm": 65}, "permittivity_at_633_nm": {"ε1": -9.1, "ε2": 26}, "interband_ε2": {"0.5 eV": 63, "0.75 eV": 54, "1 eV": 52, "1.25 eV": 49, "1.5 eV": 39, "2 eV": 25, "3 eV": 15, "5 eV": 6.6}, "plasmonic_quality_−ε1/ε2_at_633_nm": 0.35, "colour_CIELAB": {"L*": 83, "a*": 1, "b*": 4, "C*": 4}, "sunlight_absorbed_by_an_opaque_piece_percent": 36, "daylight_through_a_10_nm_film_percent": 20, "width_of_hyperbolic_range_eV": 0.0, "absorption_of_a_small_sphere_in_water_um2_per_um3": {"400 to 700 nm": 14, "700 to 1350 nm": 3.4}, "mean_interband_ε2_from_800_to_2500_nm": 51}, "ground_state": {"method": "r²SCAN", "program": "dft", "energy_above_hull_meV_per_atom": 25, "magnetic_order": "none"}, "notes_on_the_results": {"notes": ["The free electrons' plasma energy is 3.42 eV (3.7 at 52° from c, 3.3 along b and 3.2 at 36° from a). The plasmon is given for light polarised in the direction in which the crystal conducts best. That polarisation's ε₁ first rises through zero at 0.83 eV, but with an ε₂ of 50 that is too damped to count as a plasmon. The lowest zero that is sharp, or has little loss, is the plasmon at 8.55 eV.", "For light polarised in the direction in which the crystal conducts best, the ε₂ of the transitions between bands is already over 1 at 0.3 eV, the lowest energy that is looked at, so no onset is given. A clear window, in which it stays under 1 just above the plasmon, is looked for only where the plasmon lies under 5 eV.", "At 633 nm, depending on the polarisation, the reflectance runs from 63 to 67%, a contrast of 4 points.", "The absorption of a small sphere of it in water has no strong, clear peak between 0.5 and 5 eV, but rises to 81 μm² per μm³ by 5 eV. The sphere's plasmon needs ε₁ near −3.5 and a small ε₂.", "From 0.46 eV to 1.27 eV, ε₁ is negative for one polarisation and positive for another. But to count as hyperbolic it has to be larger in size than ε₂ in both, and no such range is 0.05 eV wide. Within that stretch it comes nearest at 0.72 eV, where ε is −22 + 62i nearly perpendicular to the bc plane and 21 + 57i along b."]}, "run_times": {"this_property": ["r²SCAN single point with independent-particle optics (11 atoms, 392 k-points, 196-point k-mesh for the optics, 194 bands, k·p interpolation between the k-points): 75 s on 16 vCPUs (AMD EPYC)."]}}